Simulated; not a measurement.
{"property": "core-level binding energies and their shifts (XPS)", "surface": "hydroxylated monoclinic ZrO₂(-111), with 4.5 bridging OH per nm²", "species": "B2H6 (diborane), after a reaction on the surface. 1 of its B is bonded to 1 O of the surface; 1 of its H is bonded to 1 Zr of the surface; 1 of its B is bonded to 1 Zr of the surface. It has rearranged. Within the adsorbate 1 B–H bond opened. Within the slab 1 Zr–O bond opened and 1 Zr–O bond formed.", "structure_from": "r²SCAN+rVV10 in our DFT code relaxed it, after a search with a learned potential. That search was for the whole adsorbate and met this product on the way, so other products may lie lower, and the barrier to it wasn't calculated. In that functional it lies at -1.25 eV from the clean slab and the free adsorbate.", "series": ["Core levels of the products of the adsorption of B2H6 on hydroxylated crystalline oxides, changing the oxide", "Core levels of the products of the adsorption of B2H6 on monoclinic ZrO₂(-111), changing how the surface is ended"], "slab": "The slab was cut from the bulk crystal, with 3 trilayers, of which the lowest is held. Water was split on it, at places that were sought with the learned potential PET-MAD and ranked in r²SCAN+rVV10. Its back has the same ending, which is held too. Here its cell has 18 H, 78 O, 36 Zr and 2 B in all, on 1.33 nm², which makes 0.75 of the added species per nm². Every OH bridges two Zr, whereas half of those on the like face of HfO₂ are terminal, so the two differ in their sites as well as their cation.", "definition": "A binding energy is the energy that takes one electron out of that atom's core shell, with the other electrons relaxed and the nuclei held, as in the main line of an X-ray photoelectron spectrum (XPS). It counts from the clean face's vacuum level, with the substrate's own lines held where they are on the clean face, as spectra are aligned in practice. A measured spectrum counts from the sample's Fermi level, and so lies several eV lower, so it's the distances between the lines here, the substrate's included, that compare with one. A shift is this line less the other, so that a positive one is a higher binding energy. Its initial-state part is the change in the depth of the shell's Kohn–Sham level without a hole, and its final-state part is the rest, which is negative where the hole is better screened. Satellites, multiplets and vibrations are left out.", "method": "Plane-wave PAW DFT in VASP 6.6.1, in r²SCAN, HSE06 and PBEsol, all on that one structure, with a cutoff of 450 eV, real-space projectors, Gaussian smearing of 0.05 eV, the Γ point, and the Coulomb kernel cut off across the vacuum. The PAW files are H, O, Zr_sv and B. Each energy is the difference of two self-consistent total energies, with and without the hole (ΔSCF). The hole is spherical and has no spin, and the rest of the core is frozen. The runs have no spin. The electron leaves the slab. Our own classical correction turns the thin slab, with a hole in every cell, into a thick solid with one hole. It treats the hole as a charge in a layered dielectric (after Komsa and Pasquarello, Phys. Rev. Lett. 110, 095505, 2013), whose permittivity is the slab's own answer to a field in r²SCAN. With a hole the bands' fillings are held, with few or no empty bands, so VASP's warnings of too few bands and of their order are expected. The energy is minimised until a step gains under 3 meV, or for at most 16 steps (twice, if those still gain over 30), in PBEsol from the ground state's orbitals, and then in each other functional from the last one's. That aims at the state which grows out of the ground state, though where the hole pulls an empty level down, electrons can drift into it. Charges are Bader's, from critic2, and count the hole's own. They're only a rough guide to a shift, since a hole makes its atom's basin swell, and the border between two atoms of one element moves easily. So a species' gain of Bader electrons overstates what the hole draws from the slab, most of all where its atom is bonded to the surface. A bond here is a distance within about 0.4 Å of the sum of two covalent radii.", "scale": "The calculation gives only differences, so each functional is made to match one measured line of each element, which no shift depends on: B 1s at 199.98 eV in BCl3 gas (as given by Beach, 1985); Zr 3d5/2 at 178.8 eV from the Fermi level in zirconium (as given by the X-Ray Data Booklet), with HSE06 made to match r²SCAN on ZrCl4 gas instead; O 1s at 539.9 eV in H2O gas (as given by Ozaki et al., 2016). ", "known_errors": "Our lab check was on OH, water and small molecules on oxides, half of them on TiO₂. r²SCAN missed 14 measured shifts between two lines of one element in one sample by 0.30 eV on average, or 11% of their mean size (HSE06 by 0.31 eV and PBEsol by 0.29 eV), and by 1.1 at most, and had the right sign in 14 of the 14 of 0.2 eV or more. It missed 4 distances between lines of unlike elements by 0.34 eV on average, or 0.16% (HSE06 by 0.26 eV and PBEsol by 0.53 eV), and by 0.5 at most. That met our own marks. It had no case like this one, with such a species on this sort of substrate, so these values' errors may be larger. A transition metal's own line in a compound is less sure: r²SCAN missed 6 measured shifts of Ti, Cr, Fe and Co between gases by 0.45 eV on average, or 18% (HSE06 by 0.30 eV). The scale of Zr is set in a metallic crystal, and carries over to other materials less well. On such scales r²SCAN's binding energies of gases were off from measurements by -0.1 to +0.1 eV for Sn, -1.2 to -0.3 eV for Ti, -1.1 to -0.3 eV for Cr, +0.3 to +0.4 eV for Fe and +0.2 to +0.9 eV for Co (at most 0.3%), and no other element was tested. A distance between such a line and another element's has that error too, and shifts between like compounds should be surer. On the molecules by which we chose the PAW files, r²SCAN's shifts differed on average from those of all-electron PySCF, whose whole core relaxes, by 0.10 eV for B (3%; 5 molecules; 0.12 eV in the final-state part alone), 0.05 eV for Zr (2%; 4 molecules; 0.05 eV in the final-state part alone) and 0.03 eV for O (2%; 8 molecules; 0.05 eV in the final-state part alone). In tests on a few insulators and semiconductors, a line moved by 0.03 eV on average and 0.16 at most with the holes twice as far apart, at the same coverage (21 holes, in PBEsol); by 0.03 eV on average and 0.10 at most with a thicker slab (9 holes, in PBEsol); by 0.01 eV on average and 0.08 at most with a finer k-mesh (15 holes, in PBEsol); by 0.03 eV on average and 0.13 at most with a cutoff of 600 eV and exact projectors (9 holes, in r²SCAN). Between our thin slabs of one compound, the distance of the substrate's own lines from each other varies by up to about 0.4 eV (0.7 in SrTiO₃). No shift of a surface species from a free molecule was checked against measurements, and such a one also has the error of the face's vacuum level. The lines are for this coverage, and include the field of the species in the other cells. In three PBEsol tests outside metals, a quarter of the coverage moved a line by 0.14 to 0.37 eV, or 14 to 27% of the species' change to the vacuum level. A line also depends on its structure: bonds 0.02 Å shorter moved one molecule's Hf 4f by 0.22 eV.", "not_calculated": "The lines of 1 further sort of atom in or beside the species.", "substrate": {"about": "Its own lines are of a hole on one atom near the clean slab's middle, which is only 5 Å under its outermost atoms, moved by their initial-state shifts to the mean of that element's atoms there.", "binding_energy_eV": {"Zr 3d5/2": {"r²SCAN": 186.1, "HSE06": 186.12, "PBEsol": 185.78}, "O 1s": {"r²SCAN": 534.66, "HSE06": 534.63, "PBEsol": 534.83}}, "standard_deviation_of_those_atoms'_levels_in_r²SCAN_eV": {"Zr": 0.05, "O": 0.22}, "electronic_permittivity_in_the_slab's_middle_in_r²SCAN": 4.9, "change_of_the_vacuum_level_from_the_clean_face's_in_r²SCAN_eV": 0.22}, "lines": [{"line": "B 1s", "atom": "B1", "which_is": "B in B2H6, bonded to 3 H, and to O of the surface", "atoms_like_it_with_itself": 1, "bond_lengths_ang": {"H": [1.2, 1.27, 1.32], "surface O": [1.46]}, "height_over_the_clean_face's_outermost_heavy_atom_ang": 0.6, "binding_energy_eV": {"r²SCAN": 195.17, "HSE06": 195.09, "PBEsol": 195.3}, "shifts": [{"from": "free B2H6's B bonded to 4 H and B", "eV": {"r²SCAN": -1.63, "HSE06": -1.55, "PBEsol": -1.7}, "initial-state_part_in_r²SCAN_eV": 0.35, "final-state_part_in_r²SCAN_eV": -1.98}], "in_r²SCAN": {"bader_charge_without_and_with_the_hole_e": [1.96, 0.55], "species'_gain_of_bader_electrons_with_the_hole": 0.5, "correction_for_the_hole's_images_already_included_eV": 2.48}}, {"line": "B 1s", "atom": "B2", "which_is": "B in B2H6, bonded to 4 H, and to Zr of the surface", "atoms_like_it_with_itself": 1, "bond_lengths_ang": {"H": [1.2, 1.21, 1.21, 1.3], "surface Zr": [2.84]}, "height_over_the_clean_face's_outermost_heavy_atom_ang": 1.2, "binding_energy_eV": {"r²SCAN": 193.38, "HSE06": 193.28, "PBEsol": 193.58}, "shifts": [{"from": "free B2H6's B bonded to 4 H and B", "eV": {"r²SCAN": -3.43, "HSE06": -3.37, "PBEsol": -3.43}, "initial-state_part_in_r²SCAN_eV": -1.45, "final-state_part_in_r²SCAN_eV": -1.98}], "in_r²SCAN": {"bader_charge_without_and_with_the_hole_e": [1.75, -0.07], "species'_gain_of_bader_electrons_with_the_hole": 0.2, "correction_for_the_hole's_images_already_included_eV": 2.56}}, {"line": "Zr 3d5/2", "atom": "Zr3", "which_is": "surface Zr bonded to 6 O, and to B of the species", "atoms_like_it_with_itself": 1, "bond_lengths_ang": {"O": [2.04, 2.08, 2.08, 2.13, 2.26, 2.35], "species B": [2.84]}, "height_over_the_clean_face's_outermost_heavy_atom_ang": -1.5, "binding_energy_eV": {"r²SCAN": 186.39, "HSE06": 186.43, "PBEsol": 186.05}, "shifts": [{"from": "the substrate's own line", "eV": {"r²SCAN": 0.29, "HSE06": 0.3, "PBEsol": 0.27}, "initial-state_part_in_r²SCAN_eV": 0.23, "final-state_part_in_r²SCAN_eV": 0.06}], "in_r²SCAN": {"bader_charge_without_and_with_the_hole_e": [2.64, 2.68], "correction_for_the_hole's_images_already_included_eV": 2.21}}, {"line": "O 1s", "atom": "O4", "which_is": "surface O bonded to 3 Zr, and to B of the species", "atoms_like_it_with_itself": 1, "bond_lengths_ang": {"Zr": [2.3, 2.33, 2.35], "species B": [1.46]}, "height_over_the_clean_face's_outermost_heavy_atom_ang": -0.8, "binding_energy_eV": {"r²SCAN": 535.98, "HSE06": 536.01, "PBEsol": 536.07}, "shifts": [{"from": "the substrate's own line", "eV": {"r²SCAN": 1.32, "HSE06": 1.37, "PBEsol": 1.24}, "initial-state_part_in_r²SCAN_eV": 0.81, "final-state_part_in_r²SCAN_eV": 0.51}], "in_r²SCAN": {"bader_charge_without_and_with_the_hole_e": [-1.5, -0.9], "correction_for_the_hole's_images_already_included_eV": 2.33}}, {"line": "Zr 3d5/2", "atom": "Zr5", "which_is": "surface Zr bonded to 6 O and H", "atoms_like_it_with_itself": 1, "bond_lengths_ang": {"O": [2.01, 2.1, 2.12, 2.16, 2.22, 2.3], "H": [2.28]}, "height_over_the_clean_face's_outermost_heavy_atom_ang": -1.3, "binding_energy_eV": {"r²SCAN": 186.51, "HSE06": 186.57, "PBEsol": 186.16}, "shifts": [{"from": "the substrate's own line", "eV": {"r²SCAN": 0.41, "HSE06": 0.44, "PBEsol": 0.37}, "initial-state_part_in_r²SCAN_eV": 0.33, "final-state_part_in_r²SCAN_eV": 0.08}], "in_r²SCAN": {"bader_charge_without_and_with_the_hole_e": [2.63, 2.67], "correction_for_the_hole's_images_already_included_eV": 2.23}}, {"line": "Zr 3d5/2", "atom": "Zr6", "which_is": "surface Zr bonded to 8 O", "atoms_like_it_with_itself": 1, "bond_lengths_ang": {"O": "2.08 to 2.31"}, "height_over_the_clean_face's_outermost_heavy_atom_ang": -1.9, "binding_energy_eV": {"r²SCAN": 186.33, "HSE06": 186.35, "PBEsol": 186.0}, "shifts": [{"from": "the substrate's own line", "eV": {"r²SCAN": 0.23, "HSE06": 0.23, "PBEsol": 0.21}, "initial-state_part_in_r²SCAN_eV": 0.18, "final-state_part_in_r²SCAN_eV": 0.05}], "in_r²SCAN": {"bader_charge_without_and_with_the_hole_e": [2.67, 2.71], "correction_for_the_hole's_images_already_included_eV": 2.19}}], "agreement_of_the_functionals": {"shifts_whose_sign_they_agree_on": 6, "shifts_whose_sign_they_disagree_on": 0, "their_mean_span": "0.08 eV, or 6% of the shifts' mean size"}, "clean_face's_top_atoms'_binding_energies_in_r²SCAN_eV": ["O bonded to H and 2 Zr, 0.0 Å deep: 535.68", "O bonded to H and 2 Zr, 0.3 Å deep: 536.22", "Zr bonded to 7 O, 1.2 Å deep: 186.55", "O bonded to 3 Zr, 1.2 Å deep: 534.07", "Zr bonded to 6 O, 1.7 Å deep: 185.88", "O bonded to 4 Zr, 2.6 Å deep: 534.58", "Zr bonded to 7 O, 2.0 Å deep: 186.24", "O bonded to 3 Zr, 1.8 Å deep: 534.34", "O bonded to 3 Zr, 2.8 Å deep: 534.17"], "structure": {"about": "In Å, with z along the outward normal. The atoms with lines are numbered, and the rest of the species and the slab's nearest atoms follow.", "cell_ang": [[11.97, 0.0, 0.0], [-4.981, 11.115, 0.0], [0.0, 0.0, 23.0]], "atoms": ["B1 0.00 0.00 0.00", "B2 0.84 -1.88 0.62", "Zr3 0.54 -2.44 -2.15", "O4 -0.01 -0.27 -1.43", "Zr5 1.09 1.69 -1.93", "Zr6 -1.90 3.43 -2.51", "H 1.75 -2.13 -0.14", "H 1.06 -2.18 1.75", "H -0.23 -2.28 0.23", "H -1.04 -0.07 0.60", "H 0.97 -0.59 0.68", "H 0.50 1.14 0.21", "O 2.06 0.85 -3.47", "O 0.47 -2.84 -4.15", "H -1.47 1.79 -0.14", "O 2.48 -1.79 -2.49", "O -3.25 1.91 -2.98", "O -0.76 -3.95 -1.57", "O 2.49 3.24 -1.82", "O 0.00 3.46 -1.53", "O 1.73 -4.18 -1.85", "O -0.66 1.63 -3.21", "O -3.07 4.32 -0.88", "O 2.75 0.58 -0.97", "O -1.59 3.57 -4.73", "O -3.58 4.62 -3.44", "O -1.52 -1.84 -2.88", "O -0.95 5.44 -2.91", "H 4.03 -1.84 -0.21", "O -2.06 1.78 -0.90", "Zr -2.08 0.18 -2.41", "H -3.20 3.61 -0.25", "H 3.24 1.01 -0.26", "O 4.52 -2.54 -0.66", "H -3.17 -2.49 -0.32", "Zr 3.67 -3.62 -2.34"]}, "run_times": ["the ground state of a slab in VASP, in PBEsol and then r²SCAN and then HSE06, with its answer to a field (134 atoms): 3,115 s on 16 vCPUs (Intel Xeon).", "a core hole of a slab in VASP, in PBEsol and then r²SCAN and then HSE06, 6 runs (134 atoms): 1,535 to 2,988 s each on 16 vCPUs (AMD EPYC, Intel Xeon)."]}